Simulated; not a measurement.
{"subject": "Segregation of P to the coincidence interface of Ru(0001) with Ti(0001)", "series": ["Guests at the coincidence interface of Ru(0001) with Ti(0001), in which the guest changes", "P at the interfaces of Ru (hcp), in which the other material or the faces that meet changes"], "method": "Plane-wave PAW r²SCAN, at a cutoff of 450 eV, with no spin–orbit coupling, zero-point energy or entropy. The periodic cell has 148 sites and one guest for every 1.01 nm² of the interface, 10.8 Å from its images. Its size is fixed, and its second interface, whose atoms are held, is 12.8 Å away across the Ru. The learned potential PET-MAD proposed forms at the interface from 72 starts. r²SCAN relaxed 7 of those forms, mostly the likeliest to be lowest. The perfect crystal, in a cell of 96 sites, was searched likewise. The starts had the guest both on sites and in holes, and an atom that it replaces goes to the perfect crystal. A guest beside a vacancy wasn't tried, and a large one may lie lower there. Nor was it tried on the sites of the Ti or inside that, where it may lie lower. Relaxations ran to 0.015 eV/Å, looser than the program's default, on 4 k-points with a Gaussian smearing of 0.25 eV. Each energy is a single point on 25 k-points, at a smearing of 0.15 eV, with a search for lower electronic states, extrapolated to no smearing. In those the program solves a few k-points and interpolates to the rest, which isn't its default, and the search's trials take a coarser mesh. The other cells' meshes are about as dense. The other methods are such single points on r²SCAN's lowest structures, scaled to their own volume of Ru: PBEsol (360 eV, lengths × 0.9954) and RPBE (360 eV, lengths × 1.0116). Neighbours are an element's atoms up to 1.25 times as far as its nearest. A Bader charge is left out where the program warned that the basins are ill-defined. A segregation energy is a form's energy less that of the guest's lowest form in the perfect crystal, so a negative one means that the interface binds it. Whether the guest would dissolve or precipitate isn't tested.", "known_errors": "In our tests on 6 cases at interfaces, twice the area moved the lowest segregation energy by 0.04 eV on average (8% of the mean size, and at most 0.11 eV), and the change in the work of separation by 0.07 eV on average (8% of the mean size, and at most 0.18 eV). Harder searches on other potentials found a form over 0.05 eV lower, in the bulk or at the interface, in none of 20 random cases, and on the faces in 4 of 20. None of those tests had a compound wire or SiO2. ", "lab_check": "Too few measurements could be compared to pass or fail our segregation energies at interfaces. Against the only one, a loosely measured enthalpy at Al's interface with Al₂O₃, r²SCAN bound the guest too weakly, by 57% of the measured size.", "clean_interface": {"method": "r²SCAN", "surface_cells_of_wire_and_partner": [16, 13], "angle_between_their_shortest_lattice_vectors_deg": 13.9, "wire_strain_percent": 0, "partner_principal_strains_percent": [2.2, 2.2], "wire_thickness_A": 12.8, "partner_thickness_A": 9.0, "wire_atoms_in_a_full_layer": 16, "wire_atoms_added_at_the_interface": 0, "wires_outer_layers": [{"atoms": 16, "spacing_from_the_partners_first_layer_A": 2.14}], "pairs_across_the_interface": {"Ru-Ti": {"shortest_A": 2.32, "within_3.67_A": {"pairs_per_nm2": 53.3, "mean_A": 2.91}}}, "work_of_separation_J_m2": 5.01, "work_of_parting_one_layer_within_the_wire_J_m2": 4.37, "found_by": "learned potentials' searches over translations and the number of the wire's atoms, with the lowest forms relaxed in r²SCAN. The orientation and termination were chosen, and the interface was kept sharp."}, "doubts": ["Some of these results are doubtful; see the notes after them."], "in_the_perfect_crystal": [{"form": "in place of Ru", "r²SCAN": {"site_without_the_guest": {"neighbours": "12 Ru at a mean 2.67 Å", "Voronoi_volume_A3": 13.5}, "guest_to_neighbours_A": {"Ru": [2.63, 2.63, 2.63, 2.63, 2.64, 2.64, 2.71, 2.71, 2.72, 2.72, 2.73, 2.73]}, "guest_Voronoi_volume_A3": 13.5, "largest_move_of_the_host_A": 0.02, "guest_Bader_charge_e": -0.37}}], "at_the_interface": [{"form": "in place of Ru, 1.1 Å from the plane (the roomiest site)", "such_places_per_nm2": 2.96, "r²SCAN": {"site_without_the_guest": {"neighbours": "1 Ti at a mean 2.32 Å and 9 Ru at a mean 2.68 Å", "Voronoi_volume_A3": 14.0}, "guest_off_that_site_A": 0.42, "guest_to_neighbours_A": {"Ru": [2.33, 2.36, 2.37, 2.6, 2.67, 2.67, 2.78, 2.79, 2.85], "Ti": [2.35]}, "guest_Voronoi_volume_A3": 12.6, "largest_move_of_the_host_A": 0.47, "segregation_energy_eV": -1.65}}, {"form": "interstitial, 0.6 Å from the plane, towards the Ti", "such_places_per_nm2": 2.96, "r²SCAN": {"nearest_site_of_the_clean_cell_A": 1.33, "guest_to_neighbours_A": {"Ti": [2.31, 2.34, 2.5, 2.52, 2.58], "Ru": [2.33, 2.4, 2.43]}, "guest_Voronoi_volume_A3": 12.2, "largest_move_of_the_host_A": 1.0, "segregation_energy_eV": -1.5}}, {"form": "interstitial, 0.6 Å from the plane, towards the Ti", "such_places_per_nm2": 0.99, "r²SCAN": {"nearest_site_of_the_clean_cell_A": 1.72, "guest_to_neighbours_A": {"Ru": [2.3, 2.32, 2.47], "Ti": [2.34, 2.35, 2.46, 2.49, 2.85]}, "guest_Voronoi_volume_A3": 12.6, "largest_move_of_the_host_A": 0.71, "segregation_energy_eV": -1.36}}, {"form": "interstitial, 0.7 Å from the plane, towards the Ti", "such_places_per_nm2": 2.96, "r²SCAN": {"nearest_site_of_the_clean_cell_A": 1.59, "guest_to_neighbours_A": {"Ti": [2.32, 2.33, 2.49, 2.53, 2.55], "Ru": [2.35, 2.41, 2.54]}, "guest_Voronoi_volume_A3": 12.4, "largest_move_of_the_host_A": 0.83, "segregation_energy_eV": -1.28}}, {"form": "in place of Ru, 1.1 Å from the plane", "such_places_per_nm2": 2.96, "r²SCAN": {"site_without_the_guest": {"neighbours": "3 Ti at a mean 2.77 Å and 9 Ru at a mean 2.69 Å", "Voronoi_volume_A3": 13.9}, "guest_to_neighbours_A": {"Ru": [2.48, 2.51, 2.52, 2.61, 2.61, 2.62, 2.77, 2.87, 2.91], "Ti": [2.69, 2.71, 2.95]}, "guest_Voronoi_volume_A3": 13.4, "largest_move_of_the_host_A": 0.22, "segregation_energy_eV": -1.06}}, {"form": "in place of Ru, 3.3 Å from the plane (the tightest site)", "such_places_per_nm2": 0.99, "r²SCAN": {"site_without_the_guest": {"neighbours": "12 Ru at a mean 2.66 Å", "Voronoi_volume_A3": 13.4}, "guest_off_that_site_A": 0.35, "guest_to_neighbours_A": {"Ru": [2.4, 2.41, 2.42, 2.44, 2.47, 2.69, 2.71, 2.76, 2.78]}, "guest_Voronoi_volume_A3": 13.0, "largest_move_of_the_host_A": 0.6, "guest_Bader_charge_e": -0.28, "segregation_energy_eV": -0.47}}], "lowest_form": {"segregation_energy_eV": {"r²SCAN": -1.65, "PBEsol": -1.57, "RPBE": -1.54}, "agreement": "The methods agree on the sign. In r²SCAN, PBEsol and RPBE the interface binds the guest. They span 0.11 eV, or 7% of the largest."}, "cohesion": {"method": "The cell is parted between its two materials by 13 Å of vacuum, with a dipole correction, and relaxed. The change in the work of separation is the guest's energy on the faces less that in its lowest form at the interface (Rice and Wang's measure), so a positive one strengthens it and a negative one embrittles it. This is ideal brittle parting, with no plasticity, and it matters only as far as the guest gathers there. r²SCAN relaxed 5 of the potential's forms on the faces. The two materials stay joined at the cell's second interface.", "lab_check": "This sort missed its lab check, of the sign of a guest's effect on adhesion. With the guest in the lowest form that counted on either face, r²SCAN (in some cases r²SCAN+rVV10) had the right sign in 12 of 13 cases where it lowers a measured adhesion, and in 6 of 11 where it raises one (3 of 11 before we found values on oxides' faces unsound, and stopped counting them). With the guest kept on the wire's face those were 9 of 13 and 9 of 11. Most of the measurements are loose, and a bare face can be far more reactive than a real one.", "doubts": ["Some of these results are doubtful; see the notes after them."], "with_the_guest_on_the_face_of_the_wire": {"form": "added, 1.6 Å beyond the outermost plane of the face of Ru", "r²SCAN": {"guest_to_neighbours_A": {"Ru": [2.29, 2.29, 2.29]}, "largest_move_of_the_host_A": 0.15, "guest_Bader_charge_e": -0.2, "change_in_work_function_eV": 0.06, "segregation_energy_eV": -2.71}, "change_in_work_of_separation_eV_per_guest": {"r²SCAN": -1.06, "PBEsol": -0.88, "RPBE": -1.0}, "at_this_coverage": {"r²SCAN": {"J_m2": -0.17, "percent_of_the_clean_work": -3.3}}, "agreement": "The methods agree on the sign. In r²SCAN, PBEsol and RPBE it lowers the work of separation of the interface. They span 0.18 eV, or 17% of the largest."}, "with_the_guest_on_the_face_of_the_other_material": {"form": "added, 1.6 Å beyond the outermost plane of the face of Ti", "r²SCAN": {"guest_to_neighbours_A": {"Ti": [2.39, 2.39, 2.65, 2.69]}, "largest_move_of_the_host_A": 0.39, "change_in_work_function_eV": 0.32, "segregation_energy_eV": -2.55}, "change_in_work_of_separation_eV_per_guest": {"r²SCAN": -0.91}, "at_this_coverage": {"r²SCAN": {"J_m2": -0.14, "percent_of_the_clean_work": -2.9}}}, "notes_on_the_results": {"doubts": ["In r²SCAN, PBEsol and RPBE, on the faces, the cell without the guest is magnetic, and the guest can change its moments.", "The clean Ru parts more easily within itself, so this isn't where the joint would break, and its own atoms may also gain by staying on the other face."]}}, "structure": {"about": "The lowest form at the interface, relaxed in r²SCAN, in Å, from the guest outwards. The interface is normal to z.", "cell": [[10.817, 0.0, 0.0], [-5.408, 9.368, 0.0], [-5.408, 3.123, 21.861]], "atoms": "P 0.00 0.00 0.00; Ru -1.35 -0.79 -1.74; Ti 0.20 -0.03 2.34; Ru 0.03 1.60 -1.74; Ru 1.41 -0.78 -1.74; Ru -2.54 0.11 0.54; Ru 1.43 2.20 0.48; Ru 1.29 -2.28 0.50; Ru -1.40 -2.35 0.52; Ru -1.24 2.46 0.49; Ru 2.81 -0.09 0.47; Ru -2.65 1.60 -1.68; Ru 0.01 -3.11 -1.68; Ru 2.76 1.55 -1.70; Ru 0.03 0.02 -3.83; Ti -2.74 -0.85 2.64; Ti -2.02 2.03 2.66; Ti -0.48 -2.98 2.64; Ti 1.02 2.97 2.61; Ti 3.13 0.83 2.61; Ti 2.38 -2.23 2.60; Ru -3.99 -0.75 -1.67; Ru -2.68 -3.12 -1.68; Ru 2.72 -3.09 -1.69; Ru 1.39 3.88 -1.70; Ru -1.32 3.94 -1.70; Ru 4.11 -0.77 -1.70; Ru -3.96 2.40 0.49; Ru -2.69 0.03 -3.81; Ru -4.03 -2.31 0.46; Ru 1.37 -2.34 -3.81; Ru -1.33 -2.34 -3.82; Ru -1.34 2.37 -3.83; Ru 1.39 2.36 -3.83; Ru 2.75 0.02 -3.83; Ru 0.11 4.72 0.47; Ru 4.12 -2.36 0.46; Ti -0.94 -1.22 4.86; Ti -0.12 1.57 4.85; Ti 1.90 -0.55 4.85; Ru -5.33 -0.01 0.51; Ru 2.76 -4.61 0.49; Ti -3.45 -3.60 2.59; Ti -4.82 1.37 2.60; Ti -1.06 4.93 2.60; Ru -5.35 1.57 -1.67; Ru -4.02 3.93 -1.66; Ti -3.10 0.88 4.94; Ti 5.16 -1.50 2.63; Ru -4.03 2.36 -3.79; Ru 0.02 -4.66 -3.80; Ru 4.08 -2.33 -3.80; Ru 4.09 2.35 -3.79; Ti 1.14 -3.45 4.93; Ti 2.79 2.38 4.91; Ru -1.34 -0.76 -5.96; Ru 1.38 -0.75 -5.96; Ru 0.01 1.58 -5.96; Ti -3.93 4.25 2.60; Ru 5.45 -3.11 -1.69; Ti -2.21 3.78 4.90; Ru 2.73 -4.66 -3.79; Ti -3.90 -1.98 4.94; Ru 5.44 0.01 -3.80; Ru 0.02 -3.10 -5.94; Ru -2.69 1.57 -5.96; Ti 0.70 4.54 4.92; Ru 2.71 1.58 -5.96; Ti 4.03 -2.72 4.94; Ru -6.68 2.30 0.47; Ti 0.36 -0.09 7.14; Ru -5.39 4.71 0.46; Ru 2.72 -3.11 -5.95; Ru 4.07 -0.76 -5.96; Ti -2.51 -0.80 7.19; Ti -1.74 2.06 7.17; Ti -5.13 3.06 4.88; Ti -5.98 0.16 4.92; Ti 1.16 2.83 7.16; Ti -0.49 -2.94 7.21; Ti 3.20 0.66 7.17; Ti 2.44 -2.22 7.20; Ru -6.73 3.90 -1.67; Ru 0.02 0.02 -8.08; Ru 5.44 -4.66 -3.80; Ru 6.79 -2.32 -3.80; Ti -6.82 3.61 2.60; Ru 1.36 -5.45 -5.93; Ru 5.41 1.58 -5.94; Ru 1.37 -2.31 -8.04; Ru -1.33 -2.32 -8.05; Ru -2.69 0.01 -8.08; Ru 2.71 0.04 -8.08; Ru -1.36 2.35 -8.08; Ru 1.34 2.38 -8.08; Ru 5.42 -3.10 -5.96; Ti -4.68 1.35 7.21; Ti -0.93 4.93 7.19; Ru 4.07 -5.45 -5.96; Ru 6.77 -0.76 -5.96; Ti -3.81 4.22 7.22; Ti -5.48 -1.52 7.24; Ru 0.00 -4.66 -8.03; Ru -4.06 2.34 -8.04; Ru 4.04 2.38 -8.05; Ru 4.05 -2.32 -8.07; Ru -8.08 4.63 0.50; Ti -0.02 1.59 9.43; Ti -0.76 -1.26 9.52; Ru 2.69 -4.68 -8.05; Ru 5.41 0.03 -8.07; Ti 2.06 -0.69 9.49; Ti -3.03 0.93 9.49; Ru 8.13 -4.67 -3.79; Ti -7.21 5.24 4.91; Ru -0.02 1.59 -10.21; Ti -3.63 -1.89 9.49; Ru -1.30 -0.78 -10.25; Ru 1.40 -0.76 -10.24; Ti -2.11 3.65 9.52; Ti -6.73 3.53 7.22; Ru 6.76 -5.44 -5.96; Ru 8.12 -3.10 -5.95; Ti 0.91 4.52 9.49; Ru 0.09 -3.12 -10.16; Ru -2.76 1.53 -10.24; Ru 2.67 1.66 -10.25; Ru 5.38 -4.66 -8.08; Ti 4.19 -2.91 9.49; Ru 6.76 -2.32 -8.07; Ru 2.73 -3.15 -10.22; Ru 4.06 -0.77 -10.24; Ti -5.08 3.06 9.50; Ti -6.01 0.20 9.49; Ru 1.26 -5.51 -10.16; Ru 5.32 1.58 -10.22; Ti -4.17 5.84 9.50; Ru 5.40 -3.07 -10.24; Ru 6.72 -0.76 -10.24; Ru 3.98 -5.49 -10.25; Ru 8.09 -4.65 -8.04; Ru 9.47 -5.44 -5.93; Ti -8.00 2.36 9.52; Ti -8.82 5.70 7.22; Ti -7.03 5.24 9.50; Ru 6.71 -5.38 -10.24; Ru 8.12 -3.03 -10.22; Ru 9.42 -5.34 -10.16"}, "notes_on_the_results": {"doubts": ["Some forms at the interface were set aside, since their host stayed below the clean cell's energy without the guest. So that cell isn't its own lowest form."]}, "run_times": ["relaxations with the learned potential PET-MAD, which propose the guest's sites, 3 runs (96 to 148 atoms): 162 to 364 s each on 16 vCPUs (AMD EPYC, Intel Xeon).", "r²SCAN relaxation, 17 runs (96 to 149 atoms): 79 to 3,267 s each on 8 vCPUs (AMD EPYC, AMD EPYC 9755, Intel Xeon).", "r²SCAN single point, with a search for lower electronic states, in the DFT code, 2 runs (96 atoms): 659 to 805 s each on 8 vCPUs (AMD EPYC).", "PBEsol stresses of the perfect crystal, for its lattice, in the DFT code (2 atoms): 13 s on 16 vCPUs (AMD EPYC).", "PBEsol single point, with a search for lower electronic states, in the DFT code, 2 runs (96 atoms): 295 to 418 s each on 8 vCPUs (AMD EPYC).", "RPBE stresses of the perfect crystal, for its lattice, in the DFT code (2 atoms): 13 s on 16 vCPUs (AMD EPYC).", "RPBE single point, with a search for lower electronic states, in the DFT code, 2 runs (96 atoms): 255 to 379 s each on 8 vCPUs (AMD EPYC).", "r²SCAN single point, with a search for lower electronic states, in the DFT code, 7 runs (148 to 149 atoms): 1,219 to 3,398 s each on 16 vCPUs (AMD EPYC, AMD EPYC 9755, Intel Xeon).", "PBEsol single point, with a search for lower electronic states, in the DFT code, 2 runs (148 atoms): 604 to 884 s each on 16 vCPUs (Intel Xeon).", "RPBE single point, with a search for lower electronic states, in the DFT code, 2 runs (148 atoms): 583 to 2,495 s each on 16 vCPUs (Intel Xeon).", "r²SCAN relaxation (148 atoms): 23 s on one H200.", "r²SCAN relaxation, in which at least one calculation stopped for want of memory: 1,079 s on 16 vCPUs (AMD EPYC).", "r²SCAN relaxation, 2 runs (148 to 149 atoms): 31 to 37 s each on one H100.", "r²SCAN relaxation, 4 runs (148 to 149 atoms): 848 to 4,289 s each on 16 vCPUs (Intel Xeon).", "r²SCAN single point, with a search for lower electronic states, in the DFT code (148 atoms): 45 s on one H200.", "r²SCAN single point, with a search for lower electronic states, in the DFT code, 3 runs (148 to 149 atoms): 56 to 60 s each on one H100.", "PBEsol single point, with a search for lower electronic states, in the DFT code, 3 runs (148 to 149 atoms): 34 to 39 s each on one H100.", "PBEsol single point, with a search for lower electronic states, in the DFT code (148 atoms): 1,338 s on 32 vCPUs (Intel Xeon).", "RPBE single point, with a search for lower electronic states, in the DFT code, 3 runs (148 to 149 atoms): 33 to 41 s each on one H100.", "RPBE single point, with a search for lower electronic states, in the DFT code (148 atoms): 886 s on 32 vCPUs (Intel Xeon)."]}